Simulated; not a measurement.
{"formula": "SrLaMg2Co", "space_group": "P4/mmm", "property": "magnetic ground state among collinear orders", "method": {"name": "r²SCAN", "program": "dft", "known_error": "On metals of V to Ni other than oxides and halides in our tests, it told rightly whether a magnet has a net moment or is an antiferromagnet in 82 of 96, made strong magnets' net moments 14% too large on average, and gave moments to 13 of 22 that have no magnetic order. Its competing phases and elements may have used any of our builds. Put on one zero, their energies agreed within 0.13 meV per atom in nine of ten, but about one magnetic run in fifty ended in another state."}, "notes": ["The moments are spins alone, and a site's is that within a sphere whose radius is about 0.4 of its atom's shortest bond.", "r²SCAN puts the magnetic metals Cr, Fe and Co too low in energy beside many of their compounds, so one that has been made can seem unstable, most of all where that element is among its competing phases.", "Plain r²SCAN's moments in the antiferromagnetic metals that we tested were about right where the measured ones are large, but 1 to 2 μB too high where those are about 2 μB or less. Plain r²SCAN also gives moments, small or large, to many metals that have no magnetic order."], "caution": "Some of these results are doubtful; see the notes after them.", "values": {"magnetic_order": "antiferromagnetic", "kind_of_order_is_decided_in_this_method": true, "net_moment_μB_per_formula_unit": 0.0, "site_moments_μB": {"Co": [0.81, -0.81]}, "list_of_orders": [{"order": "spins opposed in none of the Co–Co pairs at 4.95 Å and all at 5.32 Å", "energy_meV_per_magnetic_atom": -17.0}, {"order": "the ground state's order (spins opposed in all of the Co–Co pairs at 4.95 Å and all at 5.32 Å)", "energy_meV_per_magnetic_atom": -15.9}, {"order": "parallel spins (0.5 μB on Co)", "energy_meV_per_magnetic_atom": 0}, {"order": "spins opposed in all of the Co–Co pairs at 4.95 Å and half at 5.32 Å", "energy_meV_per_magnetic_atom": 3.6}]}, "structure": {"cell": {"a": 5.33, "c": 4.984}, "sites": [["Sr", "1a", 0, 0, 0], ["La", "1c", 0.5, 0.5, 0], ["Mg", "2e", 0, 0.5, 0.5], ["Co", "1d", 0.5, 0.5, 0.5]], "relaxed_in": "r²SCAN", "starting_structure": "a calculated one from the Alexandria database"}, "ground_state": {"method": "r²SCAN", "program": "dft", "energy_above_hull_meV_per_atom": 98}, "notes_on_the_results": {"notes": ["By their coarse meshes of k-points, the list's energies can be several meV off.", "Spins are opposed in all of the Co–Co pairs at 4.98 Å and in all at 5.33 Å. The spins form alternating (111) layers, 3.0 Å apart.", "This is the lowest state found from seven collinear starts. The list's distances and energies, per Co, are from rougher runs with fewer k-points, on the structure relaxed from parallel spins. With the two compared states relaxed and with the full k-points, this state lies 21 meV per Co below parallel spins. The order that is lowest in the list has no final run to set against this one, so the pattern of the opposed spins is in doubt. The list leaves out further states, from +5.4 up."]}}